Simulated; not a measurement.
{"formula": "Sn3N4", "space_group": "Fd-3m", "property": "the gap and the moments in a hybrid functional", "method": {"name": "a hybrid functional, starting from the crystal as relaxed in r²SCAN", "program": "dft", "settings": {"hybrid": "PBE0"}, "run_in": "PBE0", "as_run": ["The DFT code calculated the crystal as relaxed in r²SCAN, with no atom moved, in PBE0, which has 25% exact exchange at every range, with the rest of exchange and correlation from PBE."], "in_general": "Bands and any moments are made self-consistent in the hybrid from the ground state's magnetic order, with atoms held and without spin–orbit coupling. The less a crystal screens, the more exact exchange it needs. In our tests against 125 nonmagnetic solids' measured gaps, HSE06 was mostly nearer where PBE0 gave under 5 eV, which averaged 0.5 too wide. PBE0 was nearer above. Beyond 6.5 eV both fell short. The DFT code gives the levels and the moments, and our own scripts find the band edges among them."}, "notes": ["The DFT code calculated the crystal as relaxed in r²SCAN, with no atom moved, in PBE0, which has 25% exact exchange at every range, with the rest of exchange and correlation from PBE."], "values": {"band_gap_by_PBE0_in_eV": 2.29}, "structure": {"origin_choice": 2, "cell": {"a": 9.037}, "sites": [["Sn", "8a", 0.125, 0.125, 0.125], ["Sn", "16d", 0.5, 0.5, 0.5], ["N", "32e", 0.259, 0.259, 0.259]], "relaxed_in": "r²SCAN", "starting_structure": "a calculated one from the Materials Project"}, "notes_on_the_results": {"notes": ["Band gap (PBE0): 2.29 eV, direct, at Γ. The valence bands are as high at a point near k = (0.62, 0.62, 0), to within 0.01 eV. r²SCAN's own gap is 0.92 eV, and direct. Here k is in the reciprocal axes of the conventional cell."]}, "run_times": {"this_calculation": ["PBE0 single point (14 atoms, 5×5×5 k-mesh): 13 s on 16 vCPUs (AMD EPYC).", "PBE0 single point with band energies (14 atoms, 5×5×5 k-mesh, bands at 4 k-points): 37 s on 16 vCPUs (Intel Xeon).", "Together these used 13 vCPU-minutes."]}}